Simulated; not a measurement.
{"formula": "Ca2SiO4", "space_group": "P2_1/c", "property": "Seebeck coefficient against doping and temperature", "of": {"carriers": "holes"}, "method": {"name": "Boltzmann equation at a constant relaxation time, on HSE06's bands with spin–orbit coupling, as our own script fitted them to its levels and r²SCAN's", "program": "The DFT code and BoltzTraP2 26.3.1", "known_error": "In our only tests with gaps over 1 eV in r²SCAN, on three oxides and TiCoSb, whose gaps reach 2.2 eV, it fell short of all 14 measured coefficients, typically by a third. Our checks add no k-points between the lines that a note describes, so a value can occasionally be off by several times what they show, above all where many bands cross near an edge, as in a supercell."}, "notes": ["Each mass is that of one parabolic band with as many holes and the same conductivity or Seebeck coefficient.", "The values without an axis are for grains of all orientations side by side. In so low a symmetry the axes are the conductivity's principal ones, which are found anew at each doping and temperature.", "While one sign of carrier conducts, the coefficient depends on how the relaxation time changes with energy, and not on its length. The second set of values has scattering in proportion to the density of states, which in doped crystals missed measurements by more, nearly always falling short, and sometimes had the wrong sign.", "Doping only moves the Fermi level in the static crystal's bands, which is crude at 10²¹ per cm³. Phonon drag and polarons are left out, and whether the crystal can be so doped or so heated isn't calculated.", "The remaining notes are on the crystal's structure and ground state.", "A real form can lie above another if it is made at high pressure or temperature. DFT can also misrank two forms, as r²SCAN puts rutile above anatase, and hcp Co above bcc.", "The gap in r²SCAN is typically 20 to 30% too narrow, by our tests."], "caution": "Some of these results are doubtful; see the notes after them.", "values": {"net_doping_per_cm3": [1e+18, 1e+19, 1e+20, 1e+21], "seebeck_coefficient_microvolt_per_K": {"300 K": [771, 573, 375, 183], "600 K": [815, 617, 418, 218], "900 K": [847, 649, 450, 252]}, "seebeck_coefficient_with_scattering_by_density_of_states_microvolt_per_K": {"300 K": [711, 513, 318, 149], "600 K": [820, 622, 424, 234], "900 K": [874, 676, 478, 284]}, "seebeck_coefficient_by_axis_microvolt_per_K": {"best conducting": {"300 K": [772, 573, 376, 182], "600 K": [808, 609, 410, 208], "900 K": [828, 630, 431, 230]}, "second": {"300 K": [765, 566, 369, 178], "600 K": [808, 610, 411, 211], "900 K": [837, 639, 440, 241]}, "third": {"300 K": [792, 594, 397, 211], "600 K": [891, 692, 494, 300], "900 K": [951, 753, 554, 356]}}, "conductivity_over_relaxation_time_1e18_per_ohm_m_s": {"300 K": [0.0028, 0.028, 0.28, 2.5], "600 K": [0.0019, 0.019, 0.19, 1.7], "900 K": [0.0015, 0.015, 0.15, 1.4]}, "conductivity_over_relaxation_time_by_axis_1e18_per_ohm_m_s": {"best conducting": {"300 K": [0.0056, 0.056, 0.55, 5.0], "600 K": [0.0037, 0.037, 0.37, 3.4], "900 K": [0.0028, 0.028, 0.27, 2.6]}, "second": {"300 K": [0.0023, 0.023, 0.22, 2.0], "600 K": [0.0015, 0.015, 0.14, 1.3], "900 K": [0.0011, 0.011, 0.11, 1.0]}, "third": {"300 K": [0.00053, 0.0053, 0.053, 0.49], "600 K": [0.0005, 0.005, 0.05, 0.5], "900 K": [0.00063, 0.0063, 0.063, 0.64]}}, "fermi_level_below_the_valence_band_top_eV": {"300 K": [-0.17, -0.11, -0.05, 0.01], "600 K": [-0.4, -0.28, -0.16, -0.04], "900 K": [-0.64, -0.46, -0.28, -0.09]}, "conductivity_mass_in_electron_masses": {"300 K": [10, 10, 10, 11], "600 K": [15, 15, 15, 16], "900 K": [19, 19, 19, 20]}, "seebeck_mass_in_electron_masses": {"300 K": [8.6, 8.6, 8.6, 8.3], "600 K": [6.0, 6.0, 6.0, 5.6], "900 K": [5.2, 5.2, 5.1, 5.0]}, "highest_power_factor_over_relaxation_time_1e10_W_per_m_K2_s": {"300 K": 8.4, "600 K": 8.3, "900 K": 9.0}, "doping_at_that_power_factor_per_cm3": {"300 K": 1e+21, "600 K": 1e+21, "900 K": 1e+21}, "seebeck_coefficient_at_that_power_factor_microvolt_per_K": {"300 K": 183, "600 K": 218, "900 K": 252}, "gap_of_these_bands_eV": 6.64}, "structure": {"cell": {"a": 5.505, "b": 6.738, "c": 10.387, "beta": 117.03}, "sites": [["Ca", "4e", 0.017, 0.0023, 0.2985], ["Ca", "4e", 0.2952, 0.6562, 0.5688], ["Si", "4e", 0.3494, 0.2184, 0.5817], ["O", "4e", 0.1499, 0.1679, 0.1375], ["O", "4e", 0.2752, 0.1704, 0.9271], ["O", "4e", 0.2755, 0.5138, 0.0583], ["O", "4e", 0.3287, 0.7501, 0.3066]], "relaxed_in": "r²SCAN", "starting_structure": "a measured one from the Crystallography Open Database"}, "ground_state": {"method": "r²SCAN", "program": "dft", "energy_above_hull_meV_per_atom": 14, "magnetic_order": "none"}, "notes_on_the_results": {"notes": ["The holes are so heavy that they may hop rather than move in bands, which the calculation assumes.", "The bands are r²SCAN's, corrected by a fit to HSE06's own levels at 36 k-points. Near the edges the fit misses a point that is left out of it by about 2 meV, on average.", "The bands have a gap of 6.64 eV, against a gap of 5.64 eV in r²SCAN with spin–orbit coupling.", "Within 0.3 eV of their top, the valence bands have maxima at Γ (one valley), at the zone-boundary point k = (0, 0, 0.5) (one valley, 0.04 eV lower) and at a point near k = (0.46, 0.25, 0) (2 valleys, 0.20 eV lower). Here k is in the reciprocal axes of the conventional cell. Valleys with a barrier of under 15 meV between them count as one. Where two bands cross, the interpolation can make the crossing look like a valley.", "The sums count the calculated bands' states within 1.2 eV of the band edges, with BoltzTraP2's limit on the Fermi function's argument (fd._FD_XMAX) set to 60. For the second set, our script finds the mean squared velocity at each energy in bins of 0.005 meV, on up to eight randomly shifted k-meshes.", "BoltzTraP2 interpolated the bands from 423 k-points that symmetry leaves distinct, and misses further points near the edges by about 1 meV. The crystal's lattice planes lie up to 9.3 Å apart, so each k-point near a band edge was put on a line of 12 across the zone, at right angles to those planes. As a check, the sums were repeated with lines of half as many, and with a Fourier series that is smoother from one line to the next, each time with other random shifts. That changes the given tables of Seebeck coefficients and conductivities by 4% or less, with a coefficient's size taken as at least 86 μV/K and at most 500.", "The highest power factor is sought among the dopings of 10¹⁷ to 10²¹ per cm³ that give the coefficient the carriers' own sign, and leave the Fermi level within 0.5 eV of the gap. At 300, 600 and 900 K it is still rising at one of those limits.", "The remaining notes are on the crystal's structure and ground state.", "The crystal lies 14 meV per atom above another structure of this formula, a measured one (COD 9014595) in space group Pnma."]}, "run_times": {"this_property": ["r²SCAN+SOC single point with band energies, 10 runs (28 atoms, 30 k-points): from 14 s (bands at 6 k-points) to 8.3 min (bands at 77 k-points) on 16 vCPUs, summing to 17 min.", "Gaussian-process model of a hybrid's correction to the bands, 3 runs: 2 s each on 4 vCPUs (Intel Xeon), summing to 6 s.", "HSE06+SOC single point with band energies, 3 runs (28 atoms, 12 k-points, light settings): from 1.7 min (bands at 9 k-points) to 2.6 min (bands at 12 k-points) on 32 vCPUs (AMD EPYC), summing to 6.2 min.", "BoltzTraP2, band interpolation and Boltzmann transport, 3 runs (28 atoms, 21 bands): from 24 s to 27 s (both of those: 423 irreducible k-points) on 4 vCPUs (AMD EPYC), summing to 78 s.", "BoltzTraP2, band interpolation and search for valleys (28 atoms, 21 bands, 120 irreducible k-points): 2 s on 4 vCPUs (AMD EPYC).", "Together these used 7.8 vCPU-hours."]}}